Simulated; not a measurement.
{"series": "on several surfaces: first OMe is adsorbed alone; and in this step it breaks at its C–H bond", "what_changes": "the surface", "about": "These values are gathered from the members' own records, and the series may have further members that aren't given here. A pair of members is compared in the methods that have both. The methods disagree on it if two put it in opposite orders, each by more than any stated margin, and it's otherwise too close to tell if one is within that margin. Signs are counted likewise. A percentage is null where the mean size is within the margin. Agreement between methods doesn't show that they're right.", "quantities": [{"quantity": "the barrier from the lowest earlier minimum on the surface to the saddle, in eV", "methods_and_checks": [{"for": ["bare Al(111)", "bare Ir(111)", "bare Mo(110)", "bare Pt(111)", "bare Ru(0001)", "bare Ta(110)"], "about": "Plane-wave PAW DFT on slabs in the DFT code, with no zero-point terms. A learned potential proposed the structures, r²SCAN+rVV10 converged them, and any other method is a single point on those. This sort of step passed our check against measurements. Against 3 measured barriers to breaking a C–H bond of an alkyl or of formate, on Cu and Al, with zero-point terms added, r²SCAN+rVV10 was off by 0.17 eV on average (16% of their mean size), and too low in each. On the same structures the error was 0.20 eV (19%) in rev-vdW-DF2, 0.23 eV (22%) in RPBE. Of 2 differences over 0.3 eV between those cases, r²SCAN+rVV10 had the right sign in 2, and was off by 0.21 eV (30%) on average. One reference rests on a desorption peak with an assumed prefactor, and no other bond or metal was checked. RPBE has no dispersion term, so can put a state that dispersion binds, as it does a large adsorbed molecule, far too high. The methods' agreement is therefore also counted without it."}, {"for": ["bare Co(0001)", "bare Rh(111)"], "about": "Plane-wave PAW DFT on slabs in the DFT code, with no zero-point terms. A learned potential proposed the structures, r²SCAN+rVV10 converged them, and any other method is a single point on those. This sort of step passed our check against measurements. Against 3 measured barriers to breaking a C–H bond of an alkyl or of formate, on Cu and Al, with zero-point terms added, r²SCAN+rVV10 was off by 0.17 eV on average (16% of their mean size), and too low in each. On the same structures the error was 0.20 eV (19%) in rev-vdW-DF2, 0.23 eV (22%) in RPBE. Of 2 differences over 0.3 eV between those cases, r²SCAN+rVV10 had the right sign in 2, and was off by 0.21 eV (30%) on average. One reference rests on a desorption peak with an assumed prefactor, and no other bond or metal was checked. The methods' agreement is therefore also counted without them."}], "members": [{"member": "bare Al(111)", "r²SCAN+rVV10": 1.92, "rev-vdW-DF2": 1.86, "RPBE": 1.92}, {"member": "bare Co(0001)", "r²SCAN+rVV10": 0.93, "rev-vdW-DF2": 0.93, "RPBE": 1.07}, {"member": "bare Ir(111)", "r²SCAN+rVV10": 0.25, "rev-vdW-DF2": 0.26, "RPBE": 0.28}, {"member": "bare Mo(110)", "r²SCAN+rVV10": 0.88, "rev-vdW-DF2": 0.88, "RPBE": 0.98}, {"member": "bare Pt(111)", "note": "Its own record lists a doubt.", "r²SCAN+rVV10": 0.26, "rev-vdW-DF2": 0.15, "RPBE": 0.04}, {"member": "bare Rh(111)", "note": "Its own record lists a doubt.", "r²SCAN+rVV10": 0.58, "rev-vdW-DF2": 0.59, "RPBE": 0.7}, {"member": "bare Ru(0001)", "r²SCAN+rVV10": 0.71, "rev-vdW-DF2": 0.72, "RPBE": 0.82}, {"member": "bare Ta(110)", "r²SCAN+rVV10": 0.8, "rev-vdW-DF2": 0.87, "RPBE": 0.95}], "agreement": {"margin": 0.03, "rev-vdW-DF2 against r²SCAN+rVV10": {"on_each_member's_sign": {"agree": 8, "disagree": 0}, "on_each_pair's_order": {"agree": 26, "disagree": 0, "too_close_to_tell": 2}, "mean_difference": -0.00875, "mean_absolute_difference_as_percent_of_the_mean_size": 4.3, "mean_absolute_difference_in_changes_between_members_as_percent_of_their_mean_size": 10.3}, "RPBE against r²SCAN+rVV10": {"on_each_member's_sign": {"agree": 8, "disagree": 0}, "on_each_pair's_order": {"agree": 26, "disagree": 0, "too_close_to_tell": 2}, "mean_difference": 0.0537, "mean_absolute_difference_as_percent_of_the_mean_size": 13.7, "mean_absolute_difference_in_changes_between_members_as_percent_of_their_mean_size": 22.3}}}, {"quantity": "the largest rise on the whole way from the reactants to the products, any desorption included, in eV", "methods_and_checks": [{"for": ["bare Al(111)", "bare Ir(111)", "bare Mo(110)", "bare Pt(111)", "bare Ru(0001)", "bare Ta(110)"], "about": "Plane-wave PAW DFT on slabs in the DFT code, with no zero-point terms. A learned potential proposed the structures, r²SCAN+rVV10 converged them, and any other method is a single point on those. This sort of step passed our check against measurements. Against 3 measured barriers to breaking a C–H bond of an alkyl or of formate, on Cu and Al, with zero-point terms added, r²SCAN+rVV10 was off by 0.17 eV on average (16% of their mean size), and too low in each. On the same structures the error was 0.20 eV (19%) in rev-vdW-DF2, 0.23 eV (22%) in RPBE. Of 2 differences over 0.3 eV between those cases, r²SCAN+rVV10 had the right sign in 2, and was off by 0.21 eV (30%) on average. One reference rests on a desorption peak with an assumed prefactor, and no other bond or metal was checked. RPBE has no dispersion term, so can put a state that dispersion binds, as it does a large adsorbed molecule, far too high. The methods' agreement is therefore also counted without it."}, {"for": ["bare Co(0001)", "bare Rh(111)"], "about": "Plane-wave PAW DFT on slabs in the DFT code, with no zero-point terms. A learned potential proposed the structures, r²SCAN+rVV10 converged them, and any other method is a single point on those. This sort of step passed our check against measurements. Against 3 measured barriers to breaking a C–H bond of an alkyl or of formate, on Cu and Al, with zero-point terms added, r²SCAN+rVV10 was off by 0.17 eV on average (16% of their mean size), and too low in each. On the same structures the error was 0.20 eV (19%) in rev-vdW-DF2, 0.23 eV (22%) in RPBE. Of 2 differences over 0.3 eV between those cases, r²SCAN+rVV10 had the right sign in 2, and was off by 0.21 eV (30%) on average. One reference rests on a desorption peak with an assumed prefactor, and no other bond or metal was checked. The methods' agreement is therefore also counted without them."}], "members": [{"member": "bare Al(111)", "r²SCAN+rVV10": 1.92, "rev-vdW-DF2": 1.86, "RPBE": 1.92}, {"member": "bare Co(0001)", "r²SCAN+rVV10": 0.93, "rev-vdW-DF2": 0.93, "RPBE": 1.07}, {"member": "bare Ir(111)", "r²SCAN+rVV10": 0.25, "rev-vdW-DF2": 0.26, "RPBE": 0.28}, {"member": "bare Mo(110)", "r²SCAN+rVV10": 0.88, "rev-vdW-DF2": 0.88, "RPBE": 0.98}, {"member": "bare Pt(111)", "note": "Its own record lists a doubt.", "r²SCAN+rVV10": 0.26, "rev-vdW-DF2": 0.15, "RPBE": 0.04}, {"member": "bare Rh(111)", "note": "Its own record lists a doubt.", "r²SCAN+rVV10": 0.58, "rev-vdW-DF2": 0.59, "RPBE": 0.7}, {"member": "bare Ru(0001)", "r²SCAN+rVV10": 0.71, "rev-vdW-DF2": 0.72, "RPBE": 0.82}, {"member": "bare Ta(110)", "r²SCAN+rVV10": 0.8, "rev-vdW-DF2": 0.87, "RPBE": 0.95}], "agreement": {"margin": 0.03, "rev-vdW-DF2 against r²SCAN+rVV10": {"on_each_member's_sign": {"agree": 8, "disagree": 0}, "on_each_pair's_order": {"agree": 26, "disagree": 0, "too_close_to_tell": 2}, "mean_difference": -0.00875, "mean_absolute_difference_as_percent_of_the_mean_size": 4.3, "mean_absolute_difference_in_changes_between_members_as_percent_of_their_mean_size": 10.3}, "RPBE against r²SCAN+rVV10": {"on_each_member's_sign": {"agree": 8, "disagree": 0}, "on_each_pair's_order": {"agree": 26, "disagree": 0, "too_close_to_tell": 2}, "mean_difference": 0.0537, "mean_absolute_difference_as_percent_of_the_mean_size": 13.7, "mean_absolute_difference_in_changes_between_members_as_percent_of_their_mean_size": 22.3}}}, {"quantity": "the reaction energy, in eV", "methods_and_checks": [{"for": ["bare Al(111)", "bare Ir(111)", "bare Mo(110)", "bare Pt(111)", "bare Ru(0001)", "bare Ta(110)"], "about": "Plane-wave PAW DFT on slabs in the DFT code, with no zero-point terms. A learned potential proposed the structures, r²SCAN+rVV10 converged them, and any other method is a single point on those. This sort of step passed our check against measurements. Against 3 measured barriers to breaking a C–H bond of an alkyl or of formate, on Cu and Al, with zero-point terms added, r²SCAN+rVV10 was off by 0.17 eV on average (16% of their mean size), and too low in each. On the same structures the error was 0.20 eV (19%) in rev-vdW-DF2, 0.23 eV (22%) in RPBE. Of 2 differences over 0.3 eV between those cases, r²SCAN+rVV10 had the right sign in 2, and was off by 0.21 eV (30%) on average. One reference rests on a desorption peak with an assumed prefactor, and no other bond or metal was checked. RPBE has no dispersion term, so can put a state that dispersion binds, as it does a large adsorbed molecule, far too high. The methods' agreement is therefore also counted without it."}, {"for": ["bare Co(0001)", "bare Rh(111)"], "about": "Plane-wave PAW DFT on slabs in the DFT code, with no zero-point terms. A learned potential proposed the structures, r²SCAN+rVV10 converged them, and any other method is a single point on those. This sort of step passed our check against measurements. Against 3 measured barriers to breaking a C–H bond of an alkyl or of formate, on Cu and Al, with zero-point terms added, r²SCAN+rVV10 was off by 0.17 eV on average (16% of their mean size), and too low in each. On the same structures the error was 0.20 eV (19%) in rev-vdW-DF2, 0.23 eV (22%) in RPBE. Of 2 differences over 0.3 eV between those cases, r²SCAN+rVV10 had the right sign in 2, and was off by 0.21 eV (30%) on average. One reference rests on a desorption peak with an assumed prefactor, and no other bond or metal was checked. The methods' agreement is therefore also counted without them."}], "members": [{"member": "bare Al(111)", "r²SCAN+rVV10": 0.83, "rev-vdW-DF2": 0.83, "RPBE": 0.96}, {"member": "bare Co(0001)", "r²SCAN+rVV10": 0.45, "rev-vdW-DF2": 0.47, "RPBE": 0.64}, {"member": "bare Ir(111)", "r²SCAN+rVV10": -0.32, "rev-vdW-DF2": -0.24, "RPBE": -0.07}, {"member": "bare Mo(110)", "r²SCAN+rVV10": -0.34, "rev-vdW-DF2": -0.25, "RPBE": -0.11}, {"member": "bare Pt(111)", "note": "Its own record lists a doubt. In RPBE another of its products lies lower.", "r²SCAN+rVV10": -0.41, "rev-vdW-DF2": -0.37, "RPBE": -0.32}, {"member": "bare Rh(111)", "note": "Its own record lists a doubt.", "r²SCAN+rVV10": -0.15, "rev-vdW-DF2": -0.1, "RPBE": 0.04}, {"member": "bare Ru(0001)", "r²SCAN+rVV10": -0.04, "rev-vdW-DF2": 0.0, "RPBE": 0.15}, {"member": "bare Ta(110)", "r²SCAN+rVV10": -0.76, "rev-vdW-DF2": -0.56, "RPBE": -0.46}], "agreement": {"margin": 0.03, "rev-vdW-DF2 against r²SCAN+rVV10": {"on_each_member's_sign": {"agree": 7, "disagree": 0, "too_close_to_tell": 1}, "on_each_pair's_order": {"agree": 27, "disagree": 0, "too_close_to_tell": 1}, "mean_difference": 0.065, "mean_absolute_difference_as_percent_of_the_mean_size": 15.8, "mean_absolute_difference_in_changes_between_members_as_percent_of_their_mean_size": 11.4}, "RPBE against r²SCAN+rVV10": {"on_each_member's_sign": {"agree": 6, "disagree": 2}, "on_each_pair's_order": {"agree": 27, "disagree": 0, "too_close_to_tell": 1}, "mean_difference": 0.196, "mean_absolute_difference_as_percent_of_the_mean_size": 47.6, "mean_absolute_difference_in_changes_between_members_as_percent_of_their_mean_size": 13.3}}}]}